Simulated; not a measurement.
{"formula": "AgGaO2", "space_group": "R-3m", "property": "point defect", "of": {"defect": "Mg on Ga's site"}, "method": {"name": "r²SCAN supercell at one k-point, searched from several starting structures in PBEsol, relaxed in VASP, given its energies by single points in our DFT code, corrected for its size, and set against HSE06's band edges, with VASP's changes of energy in a larger supercell of 140 atoms", "program": "VASP 6.6.1 for the supercells' structures, with our DFT code for their energies, our DFT code for the band edges and the permittivity, and pydefect 0.10.1 for the correction", "known_error": "Twenty-four acceptors' levels were 0.26 eV from measured ones on average, and mostly too deep; formation energies were 0.5 eV off for Schottky and Frenkel pairs, nearly all in halides, and a like calculation of neutral oxygen vacancies was 0.8 eV off; those tests had no larger supercell, with which 21 acceptors' error fell from 0.22 to 0.16 eV. All those tests but the oxygen vacancies' had VASP's energies for the supercells, and not our DFT code's. The cells weren't relaxed again in our DFT code, which would usually change the energies only slightly."}, "notes": ["Charges from +1 to −1 were calculated, in a supercell of 72 atoms whose images lie 9.7 Å apart. There, at one mean-value k-point, away from Γ, VASP relaxed eleven defect structures with PBEsol, and then, with r²SCAN, the best at each charge that the defect held. A relaxation stops, often at its first step in the second functional, once it is predicted to gain under 4 meV more in the first or 8 meV in the second, and that gain is counted. One that runs out of steps may have up to 50 meV left. The size correction (after Kumagai and Oba) uses a static permittivity of 8.3 to 11.8 by axis.", "Only the nearest neighbours are listed, so longer bonds may be left out.", "The remaining notes are on the crystal's structure and ground state.", "r²SCAN puts Cu's and Ag's filled d levels too high, so such a compound's gap is typically 0.8 to 1.5 eV too narrow, and can close."], "caution": "Some of these results are doubtful; see the notes after them.", "structure": {"cell": {"a": 2.984, "c": 18.626}, "sites": [["Ag", "3a", 0, 0, 0], ["Ga", "3b", 0, 0, 0.5], ["O", "6c", 0, 0, 0.1128]], "relaxed_in": "r²SCAN", "starting_structure": "a calculated one from the Open Quantum Materials Database"}, "values": {"host_band_gap_eV": 2.02, "stable_charges": [0, -1], "transition_levels": [{"charges": "0/-1", "above_valence_band_eV": 0.09, "below_conduction_band_eV": 1.93, "kind": "shallow acceptor"}], "formation_energy_with_fermi_level_at_valence_band_top_eV": {"0": 1.8, "-1": 1.89}, "formation_energy_with_fermi_level_in_mid_gap_eV": 0.88, "growth_for_these_energies": {"chemical_potentials_from_elements_at_0_K_eV": {"Mg": -5.37, "Ga": -3.8}, "in_equilibrium_with": ["elemental Ag", "solid Ga₂O₃ from the Materials Project", "solid MgGa₂O₄ from OQMD"]}}, "ground_state": {"method": "r²SCAN", "program": "our DFT code", "energy_above_hull_meV_per_atom": 0, "magnetic_order": "none"}, "notes_on_the_results": {"notes": ["Aligned by the mean electrostatic potential, HSE06's valence-band top lies 0.67 eV below r²SCAN's, and its conduction-band bottom 0.26 eV above r²SCAN's, whose gap is 1.09 eV with the supercell's settings. Unless it is said below, a deep level stays put while those edges move, so its depth changes by that edge's shift.", "The formation energies and levels are from single points in our DFT code with r²SCAN, at the same k-point, on the structures that VASP relaxed: the perfect cell's and the defect's at charges of +1 and −1. The elements' energies are our DFT code's too, as the chemical potentials are. The structures, the spins, the orbitals that decide which states count, the band masses and the changes in the larger supercell are VASP's. So are r²SCAN's own gap and band edges above.", "With r²SCAN, VASP also relaxed the states that are stable or nearly so in a larger supercell, of 140 atoms whose images lie 12.9 Å apart, and corrected them likewise. That changed their energies by +0.02 eV at −1. The results include those changes, while the structures and any other state's energy are the first cell's. Counting from the valence-band top, the first cell alone gave (0/−1) shallow, about 0.089 eV from the valence-band top by a hydrogen-like model.", "The level (0/−1) is shallow: no deeper state of its hole was found by a search that began in PBEsol, and a hydrogen-like model with a calculated band mass of 0.72 free-electron masses binds it by roughly 0.089 eV.", "At a charge of −1, it has 6 O at 2.06 Å, where Ga had 6 O at 1.99 Å.", "By these energies the crystal can't form from O₂ at 1000 K and 1 bar (−1.10 eV for O), so the growth that needs the least of that gas is taken, whether or not it is the best.", "With the Fermi level at the valence-band top, the formation energy is 3.23 eV at a charge of +1. By these runs that charge is never stable, and in a larger cell the defect may not keep it.", "With the Fermi level less than 0.13 eV below the conduction-band bottom its energy is below zero, so it would form until it had pushed the Fermi level back."]}, "run_times": {"this_property": ["Our DFT code, r²SCAN single point, 4 runs: from 5 s (4 atoms, 256 k-points) to 52 s (72 atoms, 1 k-point, charged cell) on 4 vCPUs, summing to 2.1 min.", "Our DFT code, HSE06 single point with band energies (4 atoms, 432 k-points, bands at 1 k-point): 19 s on 16 vCPUs (AMD EPYC).", "Our DFT code, r²SCAN single point with band energies (4 atoms, 400 k-points, bands at 4 k-points): 6 s on 4 vCPUs (AMD EPYC).", "Our DFT code, r²SCAN DFPT Γ-point phonons, permittivity and Born charges with their ground state (4 atoms, 432 k-points, further k-points of its own for the field's response): 28 s on 4 vCPUs (AMD EPYC).", "pydefect, finite-size charge corrections, 11 runs: 2 s each on 4 vCPUs (Intel Xeon), summing to 22 s.", "Its runs, timed or not, include those on the perfect crystal, and any on an element, but not those behind its hull of competing phases."]}}